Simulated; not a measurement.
{"formula": "Zr2MnGe2", "space_group": "C2/m", "property": "electric field gradients and quadrupole couplings", "method": {"name": "r²SCAN", "program": "dft", "known_error": "In our tests on 74 crystals, none a known magnet or with a U, 83 quadrupole couplings lay typically 10% from the measured ones, but small ones can be far off, and in four salts with nearly degenerate d orbitals Fe's Mössbauer splittings were mostly 1.6 to 3 times too large."}, "notes": ["The gradients are for atoms at rest. Vzz is the tensor's principal value of largest size. A coupling is the size of eQVzz/h, for the isotope's tabulated quadrupole moment Q (Stone, IAEA, INDC(NDS)-0833, 2021). A site's number counts its element's sites in the structure's order.", "The gradients are those of the magnetic state, whose order, uneven filling of the orbitals or slight distortion can give a site a gradient or an asymmetry that the structure's symmetry forbids. Where it makes a site's atoms differ, the largest is given. An NQR line leaves out the hyperfine field of that order, which would split it.", "The remaining notes are on the crystal's structure and ground state.", "r²SCAN can give a metal moments that are too large, or that the real one lacks, and can choose the wrong order."], "caution": "Some of these results are doubtful; see the notes after them.", "values": {"sites": {"Zr1": {"Vzz_1e21_V_per_m2": 2.29, "asymmetry": 0.84, "isotope": "91Zr", "quadrupole_coupling_size_MHz": 9.75, "highest_NQR_line_MHz": 2.65}, "Zr2": {"Vzz_1e21_V_per_m2": 3.4, "asymmetry": 0.96, "isotope": "91Zr", "quadrupole_coupling_size_MHz": 14.5, "highest_NQR_line_MHz": 3.85}, "Mn": {"Vzz_1e21_V_per_m2": -2.98, "asymmetry": 0.72, "Vzz_axis": "at 55° to its shortest bond (to Ge)", "isotope": "55Mn", "quadrupole_coupling_size_MHz": 23.7, "highest_NQR_line_MHz": 6.58}, "Ge1": {"Vzz_1e21_V_per_m2": 8.18, "asymmetry": 0.43, "isotope": "73Ge", "quadrupole_coupling_size_MHz": 38.8, "highest_NQR_line_MHz": 6.37}, "Ge2": {"Vzz_1e21_V_per_m2": 7.96, "asymmetry": 0.13, "isotope": "73Ge", "quadrupole_coupling_size_MHz": 37.7, "highest_NQR_line_MHz": 6.28}}}, "structure": {"cell": {"a": 10.596, "b": 3.887, "c": 9.803, "beta": 118.11}, "sites": [["Zr", "4i", 0.0129, 0, 0.1789], ["Zr", "4i", 0.1924, 0, 0.6075], ["Mn", "4i", 0.2881, 0, 0.1377], ["Ge", "4i", 0.3642, 0, 0.933], ["Ge", "4i", 0.4746, 0, 0.6154]], "relaxed_in": "r²SCAN", "starting_structure": "a calculated one from the Alexandria database"}, "ground_state": {"method": "r²SCAN", "program": "dft", "energy_above_hull_meV_per_atom": 67, "magnetic_order": "antiferromagnetic"}, "notes_on_the_results": {"notes": ["By Löwdin's projections, Mn's d orbitals hold 5.72 electrons, and dxy + dx²−y² − (dxz + dyz)/2 − dz² is −0.12, with z along the axis of Vzz. These counts move charge from anions to cations, so they compare only between sites with like neighbours, and to about 0.03 electron. A positive imbalance makes Vzz more positive, but uneven p orbitals, which aren't counted, often outweigh it.", "At Zr1, Zr2, Ge1 and Ge2, a coarser mesh of k-points may change the gradient by up to a quarter, or by 0.04 × 10²¹ V/m² where it is small.", "Where the asymmetry is near 1, Vzz's sign and axis say little."]}, "run_times": {"this_property": ["r²SCAN single point with electric field gradients, 2 runs (20 atoms, spin-polarised): 46 s (270 k-points) and 81 s (540 k-points) on 16 vCPUs (AMD EPYC).", "r²SCAN single point (20 atoms, 320 k-points, spin-polarised): 95 s on 16 vCPUs (AMD EPYC).", "Together these used 59 vCPU-minutes."]}}